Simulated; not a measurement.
{"formula": "Ag2Zn2Ga", "space_group": "C2/c", "property": "relaxed structure and formation energy", "method": {"name": "r²SCAN", "program": "dft", "known_error": "On alloys and other crystals with few anions or none in our tests, it missed measured formation enthalpies by 0.05 eV per atom and volumes by 1.5% on average. Its competing phases and elements may have used any of our builds. Put on one zero, their energies agreed within 0.13 meV per atom in nine of ten, but about one magnetic run in fifty ended in another state."}, "notes": ["A learned potential took the relaxation's first steps, and DFT finished it. No distortion of lower symmetry was looked for, except any that an order of spins or orbitals brings, so the crystal may be unstable against one.", "The hull is built from a list of measured and predicted phases of these elements, in the same method. Most of those were relaxed by a learned potential and then loosely by DFT, which in a few left the potential's cell as it was.", "In our tests the cohesive energies of 22 transition metals missed by 0.4 eV per atom on average, and a compound carries its elements' errors in proportion.", "The states at the Fermi level are averaged over about 0.1 eV.", "The formation energy is relative to fcc Ag, hcp Zn and α-Ga.", "Our list of phases has no other structure of this formula, so none was compared."], "values": {"formation_energy_eV_per_atom": -0.001, "energy_above_hull_meV_per_atom": 39, "cohesive_energy_eV_per_atom": 2.31, "band_gap_eV": 0.0, "states_at_fermi_level_per_eV_per_atom": 0.23, "unenhanced_sommerfeld_coefficient_mJ_per_K2_per_mol_of_atoms": 0.53, "density_g_per_cm3": 8.77, "volume_Å3_per_atom": 15.76, "magnetic_order": "none", "dimensions_of_bonding": 3, "is_polar": false, "nearest_neighbours_Å": {"Ag–Zn": 2.73, "Zn–Ga": 2.73}, "neighbours": {"Ag": "6 Zn at 2.73 to 2.86 Å, 3 Ga (1 at 2.76, 1 at 2.82 and 1 at 2.84 Å) and 3 Ag (1 at 2.88 and 2 at 2.89 Å) [anticuboctahedron]", "Zn": "3 Ga (1 at 2.73, 1 at 2.78 and 1 at 3.00 Å), 6 Ag at 2.73 to 2.86 Å and 3 Zn (1 at 2.74, 1 at 2.77 and 1 at 2.91 Å) [anticuboctahedron]", "Ga": "6 Zn (2 at 2.73, 2 at 2.78 and 2 at 3.00 Å) and 6 Ag (2 at 2.76, 2 at 2.82 and 2 at 2.84 Å) [anticuboctahedron]"}, "lowest_mixture_of_other_formulas": [{"formula": "Ag6Zn7", "space_group": "R-3m", "share_of_atoms": 0.709, "formation_energy_eV_per_atom": -0.052, "structure_is_from": "Alexandria"}, {"formula": "Ga", "share_of_atoms": 0.182}, {"formula": "Ag4ZnGa", "space_group": "Pnma", "share_of_atoms": 0.109, "formation_energy_eV_per_atom": -0.036, "structure_is_from": "Alexandria"}], "energy_above_that_mixture_meV_per_atom": 39}, "structure": {"cell": {"a": 9.349, "b": 4.985, "c": 7.192, "beta": 109.93}, "sites": [["Ag", "8f", 0.1924, 0.1586, 0.1511], ["Zn", "8f", 0.1033, 0.338, 0.454], ["Ga", "4e", 0, 0.8121, 0.25]], "relaxed_in": "r²SCAN", "before_relaxation": {"source": "a calculated one from the Alexandria database", "space_group": "C2/c", "cell": {"a": 9.542, "b": 4.988, "c": 7.333, "beta": 109.72}, "sites": [["Ag", "8f", 0.1924, 0.1634, 0.1501], ["Zn", "8f", 0.1039, 0.3376, 0.454], ["Ga", "4e", 0, 0.8181, 0.25]]}}, "notes_on_the_results": {"notes": ["No lower state came from starting with parallel spins."]}, "run_times": {"relaxation_and_ground_state": ["The learned potential PET-MAD, first guess at the structure, which DFT may not use (10 atoms): 12 s on 4 vCPUs (AMD EPYC).", "r²SCAN single point, 2 runs (10 atoms): 11 s (72 k-points, spin-polarised) and 13 s (200 k-points, light settings) on 4 vCPUs (AMD EPYC).", "r²SCAN single point, 3 runs (10 atoms): from 9 s (200 k-points, spin-polarised, light settings) to 15 s (576 k-points) on 16 vCPUs (AMD EPYC), summing to 33 s.", "r²SCAN relaxation, 2 runs (10 atoms): 11 s (240 k-points, 5 steps) and 17 s (576 k-points, 4 steps) on 16 vCPUs (AMD EPYC).", "r²SCAN single point with band energies (10 atoms, 300 k-points, bands at 424 k-points): 17 s on 16 vCPUs (AMD EPYC).", "Together these used 23 vCPU-minutes."]}}